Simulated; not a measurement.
{"material": "amorphous SiO₂/largely crystalline HfO₂ with an oxide layer of Ge", "family": "dipole layers between amorphous silica and largely crystalline hafnia", "design": {"dopant": "Ge", "codopant": null, "share": 50}, "added_cations_1e14_per_cm2": {"Ge": 7.26}, "method": "Learned potentials made this structure. NEP89 quenched the two films, and PET-MAD relaxed them, and then, with every mass set to 25 u, melted the middle of the stack at 5000 K, held it at 3200 K for 4.5 ps, cooled it to 1400 K in 9 ps and then to 100 K, and relaxed it. r²SCAN at 500 eV (PAW, Γ point, dipole correction) then relaxed it for up to 12 steps, towards 0.12 eV/Å. Atoms tagged 0 stayed where the potentials put them, and those tagged 2 moved as one body. The undoped stacks' and crystalline oxides' values were calculated beforehand in the DFT code, with the same PAW files. A threshold shift is the vacuum step of a blank, which is the same stack with a layer of HfO₂, less this stack's.", "check_against_measurements": "This method missed its check: for six elements, differences between mean shifts were 0.32 V off, where 0.25 was allowed and predicting no change gives 0.44. That supports a large change's direction, and not its size. The other quantities are unchecked. No measured shift was compared for Ge.", "limits": "There is no silicon channel, gate metal or fixed charge, and the layer was put at the interface by hand. The potentials have no explicit long-range electrostatics. PET-MAD's energies favour large dipoles more than r²SCAN's do, so it probably exaggerates differences between layers. The slab's free faces can set its gap. The melt's height is fixed by an assumed volume for each oxide, which the added thickness mostly repeats.", "note": "This is one small glass. Its step scatters from glass to glass by 0.6 to 1.2 V, depending on the layer, so only the mean of many is a prediction. A state's shares are as the DFT code divides it among the atoms, and another division would give other shares.", "zero_of_the_shifts": "The blank only adds HfO₂ to HfO₂, which should shift nothing, yet its vacuum step lies 0.26 ± 0.05 V from that of the stack with no layer, for an unknown cause. So the zero of these shifts is unsure by about that much, and those from the blank were mostly more negative than the measured ones.", "threshold_shift_of_all_cells_V": {"mean": 0.011, "standard_error": 0.078, "cells": 122, "mean_from_the_stack_with_no_layer": 0.277}, "r2SCAN": {"vacuum_step_hafnia_less_silica_eV": -2.128, "slab_gap_eV": 3.969, "highest_filled_state_shares": {"Si": 0.0, "O": 0.95, "Hf": 0.04, "Ge": 0.0}, "lowest_empty_state_shares": {"Si": 0.0, "O": 0.56, "Hf": 0.2, "Ge": 0.24}, "threshold_shift_V": 0.887, "largest_force_left_eV_per_angstrom": 0.106, "dopants": {"Ge": {"effective_coordination_number": 4.21, "oxygen_bond_angstrom": 1.78, "share_of_its_oxygens_on_Si": 0.28, "share_of_its_oxygens_on_Hf": 0.72}}, "Si_O_Si_bridges": 42, "oxygens_on_one_Si": 12, "O_O_bonds": 0}, "structure_from_the_learned_potentials": {"cell_angstrom": [10.5, 10.5, 29.0], "elements": "Si Si O O O O Si Si O Si Si Si O O Si O O O O O Si Si Si O Si Si O O Si Si O Si O O O O O Si Si O O O O O O O O O O O Si O Si O O O Si O O O Si O O O O O O O O Si Si O O O O O Hf Hf Hf O O O Hf O O O O O Hf O Hf O Hf O O O O Hf O O Hf O Hf Hf Hf O O Hf Hf O Hf O O O O O Hf O O O O O Hf Hf Hf O Hf O Hf O O O O O O Hf O O O O O Hf O Hf Ge Ge O O O O O O O O O Ge Ge Ge O O O O O Ge Ge Ge O O", "tags": "111011101000100000101010100111110001000011100110010010100101111001100101112111111212122221212121122212221112112222121112212121122211112222221121111111111111111111111111", "positions_angstrom": [[0.177, 0.204, 11.167], [8.265, 0.98, 9.192], [0.995, 6.441, 11.565], [2.651, 1.291, 7.178], [5.297, 0.254, 13.423], [1.994, 10.339, 14.758], [4.563, 1.271, 12.34], [8.625, 1.405, 6.069], [8.947, 7.07, 12.199], [2.862, 2.906, 7.109], [1.826, 6.92, 8.462], [10.411, 3.842, 6.019], [3.363, 1.814, 13.263], [6.499, 3.457, 7.342], [7.624, 4.631, 7.386], [4.256, 3.054, 6.187], [7.015, 5.874, 6.562], [8.949, 10.359, 5.646], [6.378, 7.08, 12.476], [7.37, 8.236, 5.52], [9.607, 1.038, 13.982], [3.783, 0.12, 7.216], [2.914, 4.394, 9.969], [3.461, 9.398, 6.185], [7.603, 7.875, 11.758], [7.291, 8.768, 8.727], [8.755, 1.414, 7.712], [5.762, 6.433, 14.999], [9.335, 6.101, 13.47], [8.18, 3.984, 10.198], [9.891, 10.257, 14.943], [5.557, 4.007, 11.708], [2.096, 7.242, 5.315], [6.136, 8.044, 7.837], [7.091, 1.838, 5.583], [4.354, 4.44, 10.701], [9.135, 4.276, 6.932], [0.604, 6.722, 5.803], [6.324, 7.329, 6.373], [3.176, 3.6, 8.567], [5.584, 2.413, 11.874], [0.21, 9.164, 11.711], [7.909, 2.397, 9.913], [7.843, 4.937, 8.95], [9.776, 2.42, 5.437], [7.489, 7.981, 10.135], [1.141, 8.138, 9.255], [1.421, 3.504, 6.602], [3.222, 7.095, 7.638], [9.715, 4.356, 10.589], [3.409, 7.758, 6.16], [8.639, 8.682, 7.768], [6.38, 5.905, 13.631], [4.869, 7.239, 5.651], [4.174, 0.519, 10.982], [10.0, 7.893, 5.538], [8.78, 8.806, 6.119], [1.619, 0.421, 10.375], [7.026, 10.352, 8.974], [7.061, 4.427, 11.27], [0.46, 4.88, 11.516], [5.379, 4.739, 13.13], [1.74, 3.955, 11.048], [5.224, 0.85, 6.991], [3.758, 9.966, 8.677], [10.319, 4.869, 13.012], [2.323, 5.814, 9.5], [0.204, 5.249, 5.182], [0.657, 6.54, 7.42], [3.082, 10.146, 10.194], [5.748, 2.313, 6.47], [9.486, 0.364, 10.068], [7.992, 1.136, 13.775], [5.265, 2.358, 15.504], [7.913, 2.543, 23.812], [4.226, 9.91, 16.075], [7.406, 5.966, 18.341], [5.064, 0.884, 19.638], [4.77, 7.723, 19.65], [0.885, 6.052, 20.097], [8.077, 8.076, 18.604], [2.663, 6.047, 23.806], [9.816, 7.717, 19.672], [10.355, 2.545, 23.755], [2.836, 7.679, 18.551], [7.915, 6.041, 23.807], [2.656, 9.546, 23.81], [10.308, 7.798, 21.799], [9.06, 7.794, 23.385], [8.056, 6.51, 16.559], [6.473, 9.542, 22.285], [10.35, 1.094, 12.51], [9.06, 0.792, 23.387], [0.934, 2.722, 20.083], [7.586, 4.289, 21.996], [6.788, 9.215, 15.119], [6.66, 0.597, 18.197], [3.807, 0.794, 23.385], [5.059, 0.792, 21.801], [7.588, 0.79, 21.999], [0.438, 0.613, 16.399], [5.059, 7.792, 21.798], [3.807, 7.795, 23.382], [3.809, 4.294, 23.387], [10.131, 0.95, 19.631], [9.387, 0.072, 17.881], [10.357, 4.786, 15.906], [1.223, 6.047, 22.279], [5.397, 8.058, 15.942], [3.682, 5.876, 19.873], [6.473, 6.041, 22.284], [7.587, 7.794, 21.997], [5.059, 4.293, 21.802], [10.31, 0.794, 21.799], [0.944, 9.148, 20.021], [10.356, 6.046, 23.752], [4.909, 4.171, 19.78], [6.003, 4.339, 18.029], [6.152, 2.548, 20.172], [2.337, 7.798, 21.991], [2.338, 0.797, 21.994], [3.754, 9.711, 19.466], [6.472, 2.54, 22.285], [6.253, 2.475, 17.121], [1.22, 9.547, 22.28], [8.856, 2.413, 19.942], [3.679, 1.247, 15.138], [10.351, 9.547, 23.755], [1.224, 2.546, 22.282], [2.662, 2.546, 23.811], [8.81, 5.968, 19.934], [2.939, 8.729, 11.03], [7.915, 5.431, 13.905], [0.096, 7.018, 17.798], [5.098, 9.542, 23.753], [9.06, 4.291, 23.383], [5.104, 2.542, 23.759], [5.106, 6.046, 23.758], [7.908, 9.543, 23.818], [2.338, 4.296, 21.996], [6.139, 6.1, 20.114], [9.828, 4.072, 19.733], [10.31, 4.292, 21.797], [2.314, 2.569, 18.337], [9.538, 3.382, 16.505], [1.31, 8.032, 11.002], [8.94, 9.771, 20.191], [8.847, 4.446, 18.009], [3.549, 2.723, 19.985], [9.99, 7.032, 14.66], [3.415, 7.537, 15.466], [4.371, 1.803, 17.957], [7.583, 9.403, 12.302], [7.972, 2.706, 16.277], [1.526, 9.306, 17.051], [7.773, 9.822, 18.835], [2.172, 6.059, 18.9], [9.778, 6.416, 16.308], [5.637, 7.456, 17.869], [1.544, 0.66, 18.664], [2.231, 1.873, 16.372], [2.217, 4.578, 18.012], [6.211, 9.496, 20.055], [2.144, 9.424, 18.758], [6.967, 10.22, 13.718], [2.665, 9.046, 15.673], [0.068, 2.461, 17.679], [10.22, 2.167, 15.063]]}, "structure_after_r2SCAN": {"cell_angstrom": [10.5, 10.5, 29.0], "elements": "Si Si O O O O Si Si O Si Si Si O O Si O O O O O Si Si Si O Si Si O O Si Si O Si O O O O O Si Si O O O O O O O O O O O Si O Si O O O Si O O O Si O O O O O O O O Si Si O O O O O Hf Hf Hf O O O Hf O O O O O Hf O Hf O Hf O O O O Hf O O Hf O Hf Hf Hf O O Hf Hf O Hf O O O O O Hf O O O O O Hf Hf Hf O Hf O Hf O O O O O O Hf O O O O O Hf O Hf Ge Ge O O O O O O O O O Ge Ge Ge O O O O O Ge Ge Ge O O", "tags": "111011101000100000101010100111110001000011100110010010100101111001100101112111111212122221212121122212221112112222121112212121122211112222221121111111111111111111111111", "positions_angstrom": [[0.17, 0.186, 11.139], [8.267, 0.974, 9.186], [1.03, 6.445, 11.592], [2.651, 1.291, 7.178], [5.261, 0.23, 13.365], [1.949, 10.304, 14.655], [4.557, 1.278, 12.292], [8.625, 1.405, 6.069], [8.952, 7.058, 12.169], [2.862, 2.906, 7.109], [1.826, 6.92, 8.462], [10.411, 3.842, 6.019], [3.341, 1.821, 13.191], [6.499, 3.457, 7.342], [7.624, 4.631, 7.386], [4.256, 3.054, 6.187], [7.015, 5.874, 6.562], [8.949, 10.359, 5.646], [6.384, 7.067, 12.457], [7.37, 8.236, 5.52], [9.554, 1.047, 13.908], [3.783, 0.12, 7.216], [2.932, 4.4, 9.962], [3.461, 9.398, 6.185], [7.607, 7.865, 11.738], [7.291, 8.768, 8.727], [8.755, 1.414, 7.712], [5.776, 6.431, 14.975], [9.346, 6.088, 13.43], [8.208, 3.984, 10.187], [9.828, 10.251, 14.854], [5.583, 3.999, 11.691], [2.096, 7.242, 5.315], [6.136, 8.044, 7.837], [7.091, 1.838, 5.583], [4.375, 4.439, 10.693], [9.135, 4.276, 6.932], [0.604, 6.722, 5.803], [6.324, 7.329, 6.373], [3.176, 3.6, 8.567], [5.604, 2.406, 11.856], [0.217, 9.157, 11.706], [7.944, 2.395, 9.915], [7.843, 4.937, 8.95], [9.776, 2.42, 5.437], [7.49, 7.975, 10.125], [1.146, 8.134, 9.263], [1.421, 3.504, 6.602], [3.222, 7.095, 7.638], [9.746, 4.378, 10.55], [3.409, 7.758, 6.16], [8.639, 8.682, 7.768], [6.394, 5.896, 13.608], [4.869, 7.239, 5.651], [4.172, 0.541, 10.933], [10.0, 7.893, 5.538], [8.78, 8.806, 6.119], [1.612, 0.408, 10.357], [7.026, 10.352, 8.974], [7.09, 4.417, 11.268], [0.486, 4.886, 11.494], [5.403, 4.719, 13.119], [1.764, 3.954, 11.042], [5.224, 0.85, 6.991], [3.758, 9.966, 8.677], [10.314, 4.846, 12.976], [2.328, 5.817, 9.502], [0.204, 5.249, 5.182], [0.657, 6.54, 7.42], [3.078, 10.146, 10.18], [5.748, 2.313, 6.47], [9.484, 0.327, 10.04], [7.94, 1.151, 13.71], [5.236, 2.301, 15.405], [7.893, 2.508, 23.721], [4.162, 9.887, 16.024], [7.391, 5.919, 18.254], [5.047, 0.844, 19.553], [4.746, 7.679, 19.561], [0.88, 6.02, 20.023], [8.074, 8.04, 18.526], [2.643, 6.013, 23.714], [9.798, 7.687, 19.601], [10.334, 2.511, 23.664], [2.824, 7.653, 18.46], [7.895, 6.007, 23.716], [2.636, 9.512, 23.718], [10.288, 7.764, 21.707], [9.039, 7.76, 23.294], [8.084, 6.488, 16.505], [6.452, 9.508, 22.193], [10.321, 1.103, 12.457], [9.04, 0.757, 23.296], [0.914, 2.691, 19.994], [7.566, 4.255, 21.904], [6.737, 9.227, 15.08], [6.643, 0.561, 18.112], [3.786, 0.759, 23.294], [5.038, 0.758, 21.709], [7.568, 0.756, 21.908], [0.391, 0.57, 16.306], [5.039, 7.757, 21.707], [3.786, 7.761, 23.291], [3.789, 4.26, 23.295], [10.104, 0.926, 19.545], [9.361, 0.02, 17.801], [10.361, 4.742, 15.855], [1.203, 6.013, 22.188], [5.352, 8.05, 15.887], [3.652, 5.836, 19.758], [6.453, 6.007, 22.192], [7.567, 7.759, 21.906], [5.038, 4.258, 21.711], [10.29, 0.759, 21.708], [0.933, 9.094, 19.933], [10.335, 6.012, 23.661], [4.884, 4.132, 19.685], [5.985, 4.3, 17.94], [6.128, 2.515, 20.086], [2.316, 7.764, 21.899], [2.318, 0.762, 21.902], [3.739, 9.675, 19.382], [6.452, 2.505, 22.194], [6.209, 2.433, 17.023], [1.2, 9.513, 22.188], [8.839, 2.39, 19.883], [3.63, 1.219, 15.052], [10.331, 9.513, 23.663], [1.203, 2.512, 22.19], [2.641, 2.512, 23.719], [8.796, 5.936, 19.845], [2.952, 8.738, 11.036], [7.93, 5.428, 13.891], [0.132, 6.956, 17.746], [5.077, 9.508, 23.661], [9.04, 4.257, 23.291], [5.083, 2.508, 23.667], [5.085, 6.012, 23.667], [7.888, 9.508, 23.726], [2.317, 4.261, 21.904], [6.118, 6.059, 20.026], [9.815, 4.042, 19.647], [10.289, 4.258, 21.705], [2.292, 2.527, 18.254], [9.517, 3.339, 16.428], [1.33, 8.03, 11.006], [8.921, 9.753, 20.113], [8.836, 4.397, 17.932], [3.53, 2.678, 19.904], [10.028, 7.006, 14.617], [3.389, 7.513, 15.36], [4.345, 1.766, 17.873], [7.584, 9.39, 12.29], [7.939, 2.68, 16.22], [1.497, 9.282, 16.966], [7.762, 9.783, 18.745], [2.132, 6.036, 18.787], [9.8, 6.373, 16.252], [5.625, 7.424, 17.793], [1.532, 0.623, 18.613], [2.191, 1.826, 16.298], [2.176, 4.531, 17.937], [6.204, 9.467, 19.972], [2.128, 9.393, 18.669], [6.935, 10.222, 13.676], [2.622, 9.013, 15.574], [0.035, 2.398, 17.604], [10.172, 2.156, 15.002]]}, "run_times": ["melt and quench of 2 cells with the learned potential PET-MAD, 64 runs (168 atoms): 2,081 to 5,471 s each on 4 vCPUs (AMD EPYC, Intel Xeon).", "r²SCAN relaxation, 127 runs (168 atoms): 105 to 749 s each on 16 vCPUs (AMD EPYC, Intel Xeon).", "HSE06 single point, 4 runs (168 atoms): 431 to 1,491 s each on 16 vCPUs (AMD EPYC, Intel Xeon)."]}